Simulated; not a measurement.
{"material": "amorphous SiO₂/largely crystalline HfO₂ with an oxide layer of 50% Tm and 50% Zr", "family": "dipole layers between amorphous silica and largely crystalline hafnia", "design": {"dopant": "Tm", "codopant": "Zr", "share": 50}, "added_cations_1e14_per_cm2": {"Tm": 3.63, "Zr": 3.63}, "method": "Learned potentials made this structure. NEP89 quenched the two films, and PET-MAD relaxed them, and then, with every mass set to 25 u, melted the middle of the stack at 5000 K, held it at 3200 K for 4.5 ps, cooled it to 1400 K in 9 ps and then to 100 K, and relaxed it. r²SCAN in our DFT code at 500 eV (PAW, Γ point, dipole correction) then relaxed it for up to 12 steps, towards 0.12 eV/Å. Atoms tagged 0 stayed where the potentials put them, and those tagged 2 moved as one body. The undoped stacks' and crystalline oxides' values were calculated beforehand in our DFT code, with the same PAW files. A threshold shift is the vacuum step of a blank, which is the same stack with a layer of HfO₂, less this stack's. The learned potential is poor for open 4f shells, so it melted Lu in place of Tm, and only the DFT relaxation tells the two apart. There Tm is trivalent, with its 4f electrons held in the core, so their levels are left out of the gap.", "check_against_measurements": "This method missed its check: for six elements, differences between mean shifts were 0.32 V off, where 0.25 was allowed and predicting no change gives 0.44. That supports a large change's direction, and not its size. The other quantities are unchecked. No measured shift was compared for Tm. No measured shift was compared for Zr.", "limits": "There is no silicon channel, gate metal or fixed charge, and the layer was put at the interface by hand. The potentials have no explicit long-range electrostatics. PET-MAD's energies favour large dipoles more than r²SCAN's do, so it probably exaggerates differences between layers. The slab's free faces can set its gap. The melt's height is fixed by an assumed volume for each oxide, which the added thickness mostly repeats.", "note": "This is one small glass. Its step scatters from glass to glass by 0.6 to 1.2 V, depending on the layer, so only the mean of many is a prediction. A state's shares are as our DFT code divides it among the atoms, and another division would give other shares.", "caution": "Some of these results are doubtful; see the notes after them.", "zero_of_the_shifts": "The blank only adds HfO₂ to HfO₂, which should shift nothing, yet its vacuum step lies 0.26 ± 0.05 V from that of the stack with no layer, for an unknown cause. So the zero of these shifts is unsure by about that much, and those from the blank were mostly more negative than the measured ones. This layer's mean shift is negative from the blank and positive from the stack with no layer, so the calculation doesn't show which way it moves a threshold.", "threshold_shift_of_all_cells_V": {"mean": -0.135, "standard_error": 0.071, "cells": 128, "mean_from_the_stack_with_no_layer": 0.13}, "r2SCAN": {"vacuum_step_hafnia_less_silica_eV": -0.883, "slab_gap_eV": 4.159, "highest_filled_state_shares": {"Si": 0.01, "O": 0.95, "Hf": 0.01, "Zr": 0.03, "Tm": 0.01}, "lowest_empty_state_shares": {"Si": 0.0, "O": 0.39, "Hf": 0.6, "Zr": 0.0, "Tm": 0.0}, "threshold_shift_V": -0.535, "largest_force_left_eV_per_angstrom": 0.154, "dopants": {"Tm": {"effective_coordination_number": 4.93, "oxygen_bond_angstrom": 2.216, "share_of_its_oxygens_on_Si": 0.56, "share_of_its_oxygens_on_Hf": 0.22}, "Zr": {"effective_coordination_number": 4.69, "oxygen_bond_angstrom": 2.049, "share_of_its_oxygens_on_Si": 0.32, "share_of_its_oxygens_on_Hf": 0.47}}, "Si_O_Si_bridges": 40, "oxygens_on_one_Si": 15, "O_O_bonds": 0}, "structure_from_the_learned_potentials": {"cell_angstrom": [10.5, 10.5, 29.0], "elements": "Si O O Si Si Si Si O O Si Si O Si O O O O O O Si O O Si O O O O Si O Si O Si O O O O O O Si O O O Si O Si O Si Si O Si O Si Si O O Si O O O O O O O Si O Si O O O O O O O O O Hf Hf Hf O O O Hf O Hf O Hf O Hf Hf Hf O O O Hf O O Hf Hf O O Hf Hf O O O Hf O O Hf O O Hf O O O O O Hf Hf O O Hf O O Hf O O Hf Hf O O O O O O O O O O O Hf O O O O O O O Zr Tm O Zr O Tm Tm O O Zr Tm O O O O O O Zr", "tags": "0001100000110101011101100110010111110111010011111000110111100100101010101212122222122221221121121121212111221112112121221122122221112112112111221111111111111111111111", "positions_angstrom": [[0.76, 0.581, 5.952], [4.452, 4.374, 8.118], [8.65, 3.185, 6.842], [10.22, 3.454, 16.323], [9.594, 3.591, 10.47], [4.683, 7.5, 6.652], [5.706, 1.906, 6.045], [0.191, 9.733, 6.659], [2.17, 0.05, 5.3], [8.631, 1.666, 6.252], [7.089, 6.767, 10.852], [4.333, 7.985, 10.665], [9.533, 9.768, 7.802], [7.301, 0.842, 15.527], [4.379, 6.017, 6.039], [10.263, 2.177, 10.561], [1.183, 1.844, 6.878], [4.148, 1.329, 9.935], [5.776, 6.015, 11.427], [7.634, 4.316, 15.013], [5.341, 3.475, 5.78], [5.613, 9.888, 9.185], [7.302, 2.668, 12.304], [3.704, 10.429, 7.555], [3.813, 7.754, 8.008], [5.359, 10.345, 11.768], [0.019, 4.729, 11.37], [9.352, 4.511, 7.445], [2.787, 3.875, 6.142], [2.504, 1.905, 13.753], [4.206, 8.718, 5.662], [4.626, 6.889, 12.174], [10.222, 9.752, 9.265], [6.891, 8.395, 11.069], [3.768, 5.543, 15.669], [0.317, 9.496, 11.763], [7.197, 1.58, 5.502], [7.993, 1.237, 12.58], [3.237, 4.328, 9.295], [3.363, 3.815, 10.801], [8.646, 0.603, 7.495], [3.437, 1.267, 12.557], [1.56, 3.396, 7.089], [2.054, 3.38, 8.634], [3.169, 7.498, 9.444], [0.098, 6.697, 13.017], [9.958, 6.274, 11.634], [4.627, 1.351, 11.504], [1.985, 8.517, 9.781], [7.62, 7.162, 7.801], [9.89, 1.242, 5.259], [4.726, 0.668, 8.585], [5.576, 9.205, 10.636], [9.946, 1.881, 16.265], [8.622, 8.436, 7.798], [0.462, 8.776, 10.324], [7.141, 6.649, 9.252], [5.765, 2.432, 11.787], [7.214, 3.558, 13.651], [9.582, 4.357, 9.041], [0.354, 4.46, 6.81], [10.334, 7.276, 10.401], [4.675, 0.869, 5.325], [4.265, 4.461, 6.494], [2.404, 0.993, 15.045], [3.661, 10.243, 5.93], [2.803, 5.94, 9.533], [8.454, 5.859, 7.216], [8.351, 6.235, 11.647], [5.608, 1.663, 7.662], [8.1, 3.52, 11.147], [6.298, 7.531, 6.914], [2.331, 3.371, 18.218], [6.653, 1.641, 23.738], [7.857, 0.562, 18.17], [5.215, 1.64, 22.213], [6.496, 1.791, 17.141], [10.471, 5.136, 22.208], [6.328, 10.389, 21.926], [9.098, 5.134, 23.677], [3.802, 6.896, 21.733], [10.465, 1.64, 22.21], [9.851, 3.924, 17.876], [5.213, 8.641, 22.218], [3.8, 10.393, 21.73], [7.801, 10.388, 23.311], [9.06, 3.38, 21.725], [3.695, 6.859, 19.562], [7.803, 6.888, 23.311], [7.804, 3.385, 23.309], [1.132, 2.361, 13.013], [7.821, 8.631, 19.582], [3.842, 8.645, 23.69], [1.151, 5.076, 18.467], [7.789, 5.241, 19.825], [9.053, 6.89, 21.726], [3.854, 10.298, 19.592], [9.176, 10.312, 19.491], [1.401, 8.64, 23.738], [10.3, 5.084, 20.08], [2.551, 6.89, 23.315], [8.889, 3.448, 19.625], [6.336, 3.388, 21.917], [9.889, 1.668, 20.034], [10.158, 10.491, 14.271], [3.78, 3.536, 19.585], [1.087, 3.388, 21.918], [6.659, 5.136, 23.738], [3.558, 0.079, 16.421], [4.598, 1.676, 20.028], [5.212, 6.913, 18.115], [2.552, 3.388, 23.312], [7.127, 3.062, 18.749], [2.556, 8.579, 19.605], [1.08, 6.89, 21.925], [5.073, 8.634, 20.056], [1.078, 10.391, 21.924], [9.005, 6.903, 19.547], [2.548, 10.391, 23.314], [9.094, 8.64, 23.681], [10.255, 9.924, 17.802], [6.379, 8.582, 18.227], [3.844, 1.64, 23.687], [3.809, 3.386, 21.729], [6.406, 5.092, 18.319], [6.328, 6.891, 21.927], [1.407, 5.137, 23.738], [10.465, 8.641, 22.21], [5.22, 5.137, 22.214], [5.166, 7.892, 13.272], [4.6, 1.896, 16.392], [10.311, 8.609, 20.072], [9.05, 10.391, 21.724], [5.107, 5.144, 20.058], [2.555, 0.256, 18.194], [6.654, 8.639, 23.741], [2.53, 5.16, 20.011], [5.186, 10.258, 17.966], [1.401, 1.643, 23.739], [2.552, 8.762, 16.516], [1.264, 8.474, 18.016], [6.912, 3.712, 16.347], [3.847, 5.139, 23.683], [9.094, 1.635, 23.683], [7.313, 5.884, 14.953], [2.236, 8.483, 13.842], [7.581, 8.942, 16.626], [10.281, 8.2, 15.766], [0.379, 8.595, 13.846], [10.106, 1.0, 12.316], [1.185, 4.163, 16.183], [8.435, 7.345, 15.772], [4.734, 4.014, 17.851], [6.481, 9.768, 14.034], [3.687, 7.594, 15.023], [3.294, 6.152, 12.56], [8.146, 8.552, 14.171], [3.331, 3.799, 16.228], [2.149, 4.388, 12.392], [2.386, 6.6, 17.985], [3.145, 3.374, 14.097], [9.262, 4.225, 15.246], [10.416, 6.832, 18.11], [4.878, 9.434, 15.363], [7.723, 6.647, 17.739], [9.188, 0.03, 16.071]]}, "structure_after_r2SCAN": {"cell_angstrom": [10.5, 10.5, 29.0], "elements": "Si O O Si Si Si Si O O Si Si O Si O O O O O O Si O O Si O O O O Si O Si O Si O O O O O O Si O O O Si O Si O Si Si O Si O Si Si O O Si O O O O O O O Si O Si O O O O O O O O O Hf Hf Hf O O O Hf O Hf O Hf O Hf Hf Hf O O O Hf O O Hf Hf O O Hf Hf O O O Hf O O Hf O O Hf O O O O O Hf Hf O O Hf O O Hf O O Hf Hf O O O O O O O O O O O Hf O O O O O O O Zr Tm O Zr O Tm Tm O O Zr Tm O O O O O O Zr", "tags": "0001100000110101011101100110010111110111010011111000110111100100101010101212122222122221221121121121212111221112112121221122122221112112112111221111111111111111111111", "positions_angstrom": [[0.76, 0.581, 5.952], [4.452, 4.374, 8.118], [8.65, 3.185, 6.842], [10.542, 3.989, 16.039], [9.637, 3.55, 10.428], [4.683, 7.5, 6.652], [5.706, 1.906, 6.045], [0.191, 9.733, 6.659], [2.17, 0.05, 5.3], [8.631, 1.666, 6.252], [7.237, 6.843, 10.855], [4.458, 7.984, 10.648], [9.533, 9.768, 7.802], [7.602, 1.266, 15.441], [4.379, 6.017, 6.039], [10.273, 2.119, 10.489], [1.183, 1.844, 6.878], [4.186, 1.38, 9.92], [5.969, 6.065, 11.483], [7.856, 4.575, 14.826], [5.341, 3.475, 5.78], [5.631, 9.902, 9.157], [7.374, 2.683, 12.296], [3.704, 10.429, 7.555], [3.813, 7.754, 8.008], [5.426, 10.406, 11.716], [0.074, 4.696, 11.249], [9.352, 4.511, 7.445], [2.787, 3.875, 6.142], [2.572, 2.083, 13.645], [4.206, 8.718, 5.662], [4.823, 6.953, 12.202], [10.276, 9.789, 9.226], [7.021, 8.476, 10.984], [4.228, 5.723, 15.514], [0.385, 9.493, 11.682], [7.197, 1.58, 5.502], [8.05, 1.234, 12.608], [3.239, 4.339, 9.301], [3.372, 3.871, 10.812], [8.646, 0.603, 7.495], [3.474, 1.335, 12.507], [1.56, 3.396, 7.089], [2.054, 3.38, 8.634], [3.246, 7.513, 9.476], [0.585, 6.668, 12.656], [10.135, 6.283, 11.433], [4.684, 1.395, 11.484], [2.097, 8.58, 9.8], [7.62, 7.162, 7.801], [9.89, 1.242, 5.259], [4.726, 0.668, 8.585], [5.658, 9.244, 10.622], [10.354, 2.403, 15.901], [8.622, 8.436, 7.798], [0.542, 8.794, 10.238], [7.193, 6.645, 9.26], [5.828, 2.466, 11.823], [7.415, 3.631, 13.604], [9.582, 4.357, 9.041], [0.354, 4.46, 6.81], [10.413, 7.29, 10.178], [4.675, 0.869, 5.325], [4.265, 4.461, 6.494], [2.54, 1.24, 14.992], [3.661, 10.243, 5.93], [2.814, 5.966, 9.557], [8.454, 5.859, 7.216], [8.538, 6.33, 11.619], [5.608, 1.663, 7.662], [8.157, 3.494, 11.119], [6.298, 7.531, 6.914], [2.712, 3.729, 17.954], [7.096, 1.999, 23.477], [8.327, 0.957, 17.914], [5.657, 1.998, 21.951], [6.727, 2.141, 17.053], [10.913, 5.493, 21.947], [6.77, 10.747, 21.664], [9.54, 5.492, 23.415], [4.244, 7.253, 21.472], [10.908, 1.997, 21.948], [10.184, 4.359, 17.608], [5.655, 8.999, 21.957], [4.242, 10.751, 21.469], [8.243, 10.746, 23.049], [9.502, 3.738, 21.464], [4.14, 7.202, 19.304], [8.246, 7.246, 23.049], [8.246, 3.743, 23.047], [1.166, 2.473, 12.948], [8.263, 9.01, 19.228], [4.284, 9.003, 23.429], [1.559, 5.468, 18.192], [8.201, 5.59, 19.557], [9.496, 7.248, 21.464], [4.342, 10.647, 19.358], [9.613, 10.669, 19.251], [1.844, 8.998, 23.476], [10.722, 5.42, 19.826], [2.993, 7.248, 23.054], [9.321, 3.796, 19.381], [6.779, 3.746, 21.656], [10.346, 2.023, 19.766], [10.334, 10.493, 14.272], [4.164, 3.867, 19.339], [1.529, 3.745, 21.656], [7.101, 5.494, 23.477], [3.868, 0.398, 16.206], [5.066, 2.032, 19.779], [5.602, 7.24, 17.804], [2.995, 3.745, 23.05], [7.537, 3.371, 18.62], [3.031, 8.931, 19.435], [1.522, 7.247, 21.663], [5.549, 8.959, 19.764], [1.52, 10.749, 21.663], [9.389, 7.248, 19.291], [2.991, 10.749, 23.053], [9.536, 8.998, 23.419], [10.626, 10.228, 17.514], [6.801, 8.892, 17.884], [4.286, 1.998, 23.425], [4.251, 3.744, 21.468], [6.817, 5.383, 18.067], [6.771, 7.248, 21.666], [1.849, 5.495, 23.476], [10.907, 8.998, 21.949], [5.662, 5.495, 21.952], [5.374, 8.014, 13.231], [4.91, 2.199, 16.047], [10.76, 9.005, 19.822], [9.492, 10.748, 21.462], [5.511, 5.482, 19.775], [2.994, 0.636, 18.045], [7.096, 8.997, 23.479], [2.946, 5.524, 19.732], [5.662, 10.67, 17.724], [1.843, 2.001, 23.478], [2.785, 9.151, 16.333], [1.671, 8.835, 17.935], [7.322, 4.021, 16.254], [4.289, 5.496, 23.421], [9.536, 1.992, 23.422], [7.356, 6.084, 14.708], [2.48, 8.612, 13.718], [7.826, 9.26, 16.132], [10.584, 7.686, 15.368], [0.622, 8.574, 13.693], [10.21, 1.0, 12.278], [1.514, 4.668, 15.95], [8.641, 7.494, 15.385], [5.211, 4.122, 17.647], [6.939, 9.982, 14.046], [3.953, 7.832, 14.986], [3.494, 6.237, 12.585], [8.475, 8.555, 13.723], [3.672, 4.015, 15.995], [2.148, 4.654, 12.371], [2.817, 6.997, 17.736], [3.227, 3.552, 13.942], [9.506, 4.717, 14.992], [10.857, 7.218, 17.962], [5.155, 9.697, 15.228], [8.102, 7.017, 17.495], [9.503, 0.633, 15.993]]}, "notes_on_the_results": {"known_limit": "Where our DFT code holds a lanthanide's 4f shell in the core, it uses pslibrary's PAW files with an added f projector. That projector was set by agreement with VASP, so a repeat in VASP isn't wholly independent. "}, "run_times": ["melt and quench of 2 cells with the learned potential PET-MAD, 64 runs (166 atoms): 2,627 to 6,850 s each on 4 vCPUs (AMD EPYC, Intel Xeon).", "r²SCAN relaxation in our DFT code, 128 runs (166 atoms): 137 to 1,995 s each on 16 vCPUs (AMD EPYC, Intel Xeon).", "HSE06 single point in our DFT code, 4 runs (166 atoms): 693 to 1,357 s each on 16 vCPUs (AMD EPYC, Intel Xeon)."]}